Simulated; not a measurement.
{"formula": "Ca2Si", "space_group": "P6_3/mmc", "property": "relaxed structure and formation energy", "method": {"name": "r²SCAN", "program": "dft", "known_error": "On alloys and other crystals with few anions or none in our tests, it missed measured formation enthalpies by 0.05 eV per atom and volumes by 1.5% on average. Its competing phases and elements may have used any of our builds. Put on one zero, their energies agreed within 0.13 meV per atom in nine of ten, but about one magnetic run in fifty ended in another state."}, "notes": ["A learned potential took the relaxation's first steps, and DFT finished it. No distortion of lower symmetry was looked for, except any that an order of spins or orbitals brings, so the crystal may be unstable against one.", "The hull is built from a list of measured and predicted phases of these elements, in the same method. Most of those were relaxed by a learned potential and then loosely by DFT, which in a few left the potential's cell as it was.", "The states at the Fermi level are averaged over about 0.1 eV.", "A label such as Ca1 counts that element's sites, in the structure's order.", "The formation energy is relative to fcc Ca and diamond Si."], "structure": {"cell": {"a": 5.074, "c": 6.991}, "sites": [["Ca", "2a", 0, 0, 0], ["Ca", "2c", "1/3", "2/3", 0.25], ["Si", "2d", "1/3", "2/3", 0.75]], "relaxed_in": "r²SCAN", "before_relaxation": {"source": "a calculated one from the Alexandria database", "space_group": "P6_3/mmc", "cell": {"a": 5.093, "c": 6.969}, "sites": [["Ca", "2a", 0, 0, 0], ["Ca", "2c", "1/3", "2/3", 0.25], ["Si", "2d", "1/3", "2/3", 0.75]]}}, "values": {"formation_energy_eV_per_atom": -0.49, "energy_above_hull_meV_per_atom": 54, "cohesive_energy_eV_per_atom": 3.43, "band_gap_eV": 0.0, "states_at_fermi_level_per_eV_per_atom": 0.06, "unenhanced_sommerfeld_coefficient_mJ_per_K2_per_mol_of_atoms": 0.15, "density_g_per_cm3": 2.31, "volume_Å3_per_atom": 25.98, "magnetic_order": "none", "dimensions_of_bonding": 3, "is_polar": false, "nearest_neighbours_Å": {"Ca–Si": 2.93, "Ca–Ca": 3.41}, "neighbours": {"Ca1": "8 Ca (6 at 3.41 and 2 at 3.50 Å) and 6 Si at 3.41 Å", "Ca2": "5 Si (3 at 2.93 and 2 at 3.50 Å) and 6 Ca at 3.41 Å", "Si": "11 Ca (3 at 2.93, 6 at 3.41 and 2 at 3.50 Å)"}, "lowest_mixture_of_other_formulas": [{"formula": "Ca5Si3", "space_group": "I4/mcm", "share_of_atoms": 0.889, "formation_energy_eV_per_atom": -0.564, "structure_is_from": "the Materials Project"}, {"formula": "Ca", "share_of_atoms": 0.111}], "energy_above_that_mixture_meV_per_atom": 11}, "measured": ["Measured on Ca2Si (Pnma): band gap 0.9 eV (298 K).", "Measured on Ca2Si (Pnma): band gap 0.9 eV (298 K, from conductivity slope or optical absorption edge, not stated which).", "Measured on Ca2Si (Pnma): density 2.12 g/cm³ (X-ray).", "Measured on Ca2Si (PbCl2 type, Pnma): density 2.17 g/cm³.", "Measured on Ca2Si (Pnma): formation enthalpy -168 kJ/mol (powder, 298 K, Knudsen effusion mass spectrometry and microbalance).", "Measured on Ca2Si (Pnma): formation enthalpy -168 kJ/mol, or -0.5804 eV/atom (powder, 298 K, Knudsen effusion mass spectrometry and microbalance)."], "notes_on_the_results": {"notes": ["The crystal lies 54 meV per atom above another structure of this formula, one from the Materials Project in space group Pnma. That structure has a formation energy of −0.544 eV per atom and 27.6 Å³ per atom, and is listed with 12 atoms in its primitive cell. On its own mesh of k-points, that structure's gap is 0.5 eV in r²SCAN (a full calculation, which looks between those k-points, may find it up to 1 eV narrower, or closed). The Materials Project or the COD lists a sample in that space group.", "No moments survive from a start with parallel spins.", "It has no gap, as the valence and conduction bands overlap, by at least 0.47 eV."]}, "run_times": {"relaxation_and_ground_state": ["The learned potential PET-MAD, first guess at the structure, which DFT may not use (6 atoms): 12 s on 4 vCPUs (AMD EPYC).", "r²SCAN single point, 4 runs (6 atoms): from 6 s (245 k-points, light settings) to 13 s (100 k-points, spin-polarised) on 4 vCPUs (Intel Xeon), summing to 40 s.", "r²SCAN relaxation (6 atoms, 384 k-points, 5 steps): 15 s on 4 vCPUs (Intel Xeon).", "r²SCAN single point with band energies, 3 runs (6 atoms, 384 k-points): from 10 s (bands at 22 k-points) to 13 s (bands at 146 k-points) on 4 vCPUs (Intel Xeon), summing to 34 s.", "r²SCAN single point with band energies (6 atoms, 384 k-points, bands at 371 k-points): 9 s on 16 vCPUs (Intel Xeon).", "Together these used 9.1 vCPU-minutes."]}}